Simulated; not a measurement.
{"formula": "LaGaO3", "space_group": "Pnma", "property": "Bader charges", "method": {"name": "r²SCAN, with Bader's analysis of the density", "program": "our DFT code", "known_error": "In our tests on over 100 crystals, our DFT code's and VASP's mean charges of an element differed by 0.01 e in the median, and by about 0.3 e at most, in perchlorates, where our DFT code's match a calculation with all the electrons."}, "notes": ["A Bader charge is not an oxidation state: in a salt it's usually smaller, and in an alloy it also counts how the atoms share the space.", "Our own script averages the atoms' charges, and gives any maximum of the density on a bond between two like atoms of a non-metal or metalloid to those atoms.", "The remaining notes are on the crystal's structure and ground state.", "The gap in r²SCAN is typically 20 to 30% too narrow, by our tests."], "values": {"mean_charges_e": {"La": 2.16, "Ga": 2.0, "O": -1.39}, "mean_basin_volumes_Å3": {"La": 17.2, "Ga": 6.7, "O": 11.7}}, "structure": {"cell": {"a": 5.501, "b": 7.782, "c": 5.522}, "sites": [["La", "4c", 0.0203, 0.25, 0.4947], ["Ga", "4a", 0, 0, 0], ["O", "4c", -0.0086, 0.25, 0.9307], ["O", "8d", 0.2261, 0.5371, 0.7267]], "relaxed_in": "r²SCAN", "starting_structure": "a measured one from the Crystallography Open Database"}, "ground_state": {"method": "r²SCAN", "program": "our DFT code", "energy_above_hull_meV_per_atom": 0, "magnetic_order": "none"}, "run_times": {"this_property": ["Our DFT code, r²SCAN single point with Bader charges (20 atoms, 150 k-points): 24 s on 4 vCPUs (AMD EPYC)."]}}